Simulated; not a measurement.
{"formula": "K2NaNpCl6", "space_group": "P2_1/c", "property": "relaxed structure and formation energy", "method": {"name": "r²SCAN+U (U = 1 eV on Np)", "program": "dft", "known_error": "On 18 oxides and halides of Np and Pu in our tests, each left out of the fit of its elements' energies, it missed measured formation enthalpies by 0.04 eV per atom on average, but, partly against estimated enthalpies, it put some halides 0.05 to 0.27 too low."}, "notes": ["A learned potential took the relaxation's first steps, and DFT finished it. No distortion of lower symmetry was looked for, except any that an order of spins or orbitals brings, so the crystal may be unstable against one.", "The values with spin–orbit coupling rest on a further run, with no atom moved and the spins started along c. All the others leave it out.", "The hull is built from a list of measured and predicted phases of these elements, in the same method. Most of those were relaxed by a learned potential and then loosely by DFT, which in a few left the potential's cell as it was.", "The energies of the metals with a U, and of O₂, F₂ and Cl₂, each have a shift that is fitted to measured formation enthalpies.", "In our tests on halides, partly against estimated enthalpies, the method favoured trivalent Np too much, by up to 0.25 eV per atom, which bears on the energy above the hull.", "A label such as Cl1 counts that element's sites, in the structure's order.", "The formation energy is relative to bcc K, bcc Na, Np's fitted energy and Cl₂'s fitted energy.", "Our list of phases has no other structure of this formula, so none was compared.", "The moments on neptunium are the spins alone, without the orbital moment, which opposes the spin and is usually as large or larger. The real moments on neptunium, and their order, may be quite different, or they may vanish.", "Neptunium has no stable isotope, so this crystal is radioactive.", "The formation energy isn't corrected for spin–orbit coupling.", "In our tests on NpO₂ and PuO₂, the gap in r²SCAN+U was 0.9 to 1.4 eV too narrow (against the measured gaps in McCleskey et al., J. Appl. Phys. 113, 013515, 2013).", "With spin–orbit coupling a gap in r²SCAN+U is usually too narrow, so it needn't be nearer the real one than the gap without.", "r²SCAN+U can choose the wrong magnetic order, or give one to a crystal that really has none."], "caution": "Some of these results are doubtful; see the notes after them.", "structure": {"cell": {"a": 7.251, "b": 7.751, "c": 12.672, "beta": 124.09}, "sites": [["K", "4e", 0.2225, 0.076, 0.7499], ["Na", "2a", 0, 0, 0], ["Np", "2d", 0.5, 0, 0.5], ["Cl", "4e", 0.137, 0.1951, 0.4416], ["Cl", "4e", 0.2562, 0.701, 0.4441], ["Cl", "4e", 0.3639, 0.0399, 0.2508]], "relaxed_in": "r²SCAN+U (U = 1 eV on Np)", "before_relaxation": {"source": "a calculated one from the Alexandria database", "space_group": "P2_1/c", "cell": {"a": 7.374, "b": 7.792, "c": 12.875, "beta": 124.46}, "sites": [["K", "4e", 0.2263, 0.07, 0.7501], ["Na", "2a", 0, 0, 0], ["Np", "2d", 0.5, 0, 0.5], ["Cl", "4e", 0.146, 0.1956, 0.4432], ["Cl", "4e", 0.256, 0.7063, 0.4446], ["Cl", "4e", 0.3634, 0.0397, 0.2543]]}}, "values": {"formation_energy_eV_per_atom": -2.297, "energy_above_hull_meV_per_atom": 29, "band_gap_eV": 2.85, "gap_is_direct": true, "least_direct_gap_eV": 2.85, "density_g_per_cm3": 3.1, "volume_Å3_per_atom": 29.49, "magnetic_order": "ferromagnetic", "kind_of_order_is_decided_in_this_method": false, "net_moment_μB_per_formula_unit": 4.0, "band_gap_with_spin_orbit_eV": 2.7, "dimensions_of_bonding": 3, "is_polar": false, "nearest_neighbours_Å": {"Np–Cl": 2.75, "Na–Cl": 2.79, "K–Cl": 3.13}, "neighbours": {"K": "8 Cl at 3.13 to 3.72 Å [1 more Cl at 4.34 Å]", "Na": "6 Cl (2 at 2.79, 2 at 2.80 and 2 at 2.82 Å) [NaCl₆ octahedron]", "Np": "6 Cl (4 at 2.75 and 2 at 2.76 Å) [NpCl₆ octahedron]", "Cl1": "1 Np at 2.75 Å, 1 Na at 2.82 Å and 3 K (1 at 3.16, 1 at 3.33 and 1 at 3.71 Å)", "Cl2": "1 Np at 2.76 Å, 1 Na at 2.80 Å and 3 K (1 at 3.17, 1 at 3.39 and 1 at 3.72 Å)", "Cl3": "1 Np at 2.75 Å, 1 Na at 2.79 Å and 2 K at 3.13 and 3.15 Å"}, "lowest_mixture_of_other_formulas": [{"formula": "K2NpCl5", "space_group": "Pnma", "share_of_atoms": 0.8, "formation_energy_eV_per_atom": -2.386, "structure_is_by_analogy": true}, {"formula": "NaCl", "space_group": "Fm-3m", "share_of_atoms": 0.2, "formation_energy_eV_per_atom": -2.086, "structure_is_from": "the Materials Project"}], "energy_above_that_mixture_meV_per_atom": 29}, "notes_on_the_results": {"notes": ["Through its 6 Cl, Na shares corners with 6 Np. Through its 6 Cl, Np shares corners with 6 Na. That count leaves out K.", "The magnetic order is undecided, since the lowest states are too close to rank with confidence. The spins lie 7.3 Å or more apart and hardly couple, so they would be paramagnetic at all but the lowest temperatures.", "Occupations of the f shells' natural orbitals, out of 1 for each spin, with U = 1 eV on Np: Np, majority 1.00 × 4, 0.04 × 2, 0.01 and minority 0.04 × 2, 0.03, 0.01 × 3, 0.00. These 5f orbitals are found without spin–orbit coupling, which would mix them, so the real states are combinations of them.", "The electrons with a U may settle in several states, and this is the lowest that a search found in this cell.", "The band gap is direct, at the zone-boundary point k = (0.5, 0, 0). Both edges of the gap belong to the majority spin. The valence bands are as high at Γ, to within 0.01 eV. Here k is in the reciprocal axes of the conventional cell."]}, "run_times": {"relaxation_and_ground_state": ["The learned potential PET-OMat, first guess at the structure, which DFT may not use (20 atoms): 18 s on 4 vCPUs (Intel Xeon).", "r²SCAN+U single point, 10 runs (spin-polarised): from 15 s (20 atoms, 12 k-points, light settings) to 5.4 min (40 atoms, 36 k-points) on 16 vCPUs (Intel Xeon), summing to 14 min.", "r²SCAN+U single point, 5 runs (20 atoms, spin-polarised, light settings): from 47 s (12 k-points) to 66 s (16 k-points) on 4 vCPUs (Intel Xeon), summing to 4.6 min.", "r²SCAN+U search for the lowest filling of the orbitals, 2 runs (20 atoms, 4 k-points, spin-polarised, light settings): 49 to 98 s each on 4 vCPUs (Intel Xeon).", "r²SCAN+U relaxation (20 atoms, 24 k-points, spin-polarised, 6 steps): 3.0 min on 16 vCPUs (Intel Xeon).", "r²SCAN+U single point with band energies, 3 runs (20 atoms, spin-polarised): from 29 s (12 k-points, bands at 17 k-points) to 2.9 min (72 k-points, bands at 45 k-points) on 16 vCPUs (Intel Xeon), summing to 5.3 min.", "r²SCAN+U+SOC single point with band energies, 2 runs (20 atoms, 12 k-points): 6.9 min (bands at 17 k-points) and 33 min (with a search for the band edges over many further k-points) on 16 vCPUs (Intel Xeon).", "Together these used 17 vCPU-hours."]}}